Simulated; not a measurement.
{"formula": "Sr2InTiS5", "space_group": "Cmc2_1", "property": "electric field gradients and quadrupole couplings", "method": {"name": "r²SCAN", "program": "dft", "known_error": "In our tests on 74 crystals, none a known magnet or with a U, 83 quadrupole couplings lay typically 10% from the measured ones, but small ones can be far off, and in four salts with nearly degenerate d orbitals Fe's Mössbauer splittings were mostly 1.6 to 3 times too large."}, "notes": ["The gradients are for atoms at rest. Vzz is the tensor's principal value of largest size. A coupling is the size of eQVzz/h, for the isotope's tabulated quadrupole moment Q (Stone, IAEA, INDC(NDS)-0833, 2021). A site's number counts its element's sites in the structure's order.", "Spin–orbit coupling is left out, which can move the gradients at and beside In. In our tests it moved some heavy elements' by next to nothing, and Bi's in Bi₂Se₃ by over half.", "The gradients are those of the magnetic state, whose order, uneven filling of the orbitals or slight distortion can give a site a gradient or an asymmetry that the structure's symmetry forbids. Where it makes a site's atoms differ, the largest is given. An NQR line leaves out the hyperfine field of that order, which would split it.", "The remaining notes are on the crystal's structure and ground state.", "r²SCAN can choose the wrong magnetic order, or give one to a crystal that really has none."], "caution": "Some of these results are doubtful; see the notes after them.", "structure": {"cell": {"a": 3.955, "b": 17.092, "c": 12.392}, "sites": [["Sr", "4a", 0, 0.1154, 0], ["Sr", "4a", 0, 0.1392, 0.3812], ["In", "4a", 0, 0.4486, 0.2376], ["Ti", "4a", 0, 0.2192, 0.663], ["S", "4a", 0, 0.0578, 0.6225], ["S", "4a", 0, 0.2858, 0.0358], ["S", "4a", 0, 0.3076, 0.3033], ["S", "4a", 0, 0.3562, 0.683], ["S", "4a", 0, 0.4938, 0.9131]], "relaxed_in": "r²SCAN", "starting_structure": "a calculated one from the Alexandria database"}, "values": {"sites": {"Sr1": {"Vzz_1e21_V_per_m2": -5.55, "asymmetry": 0.39, "isotope": "87Sr", "quadrupole_coupling_size_MHz": 40.9, "highest_NQR_line_MHz": 6.74}, "Sr2": {"Vzz_1e21_V_per_m2": 1.4, "asymmetry": 0.16, "isotope": "87Sr", "quadrupole_coupling_size_MHz": 10.3, "highest_NQR_line_MHz": 1.72}, "In": {"Vzz_1e21_V_per_m2": 12.6, "asymmetry": 0.73, "Vzz_axis": "towards a neighbouring S", "isotope": "115In", "quadrupole_coupling_size_MHz": 235, "highest_NQR_line_MHz": 37.4}, "Ti": {"Vzz_1e21_V_per_m2": 6.57, "asymmetry": 0.06, "isotope": "49Ti", "quadrupole_coupling_size_MHz": 39.3, "highest_NQR_line_MHz": 8.41}, "S1": {"Vzz_1e21_V_per_m2": 6.45, "asymmetry": 0.92, "isotope": "33S", "quadrupole_coupling_size_MHz": 10.8, "highest_NQR_line_MHz": 6.13}, "S2": {"Vzz_1e21_V_per_m2": 3.27, "asymmetry": 0.57, "isotope": "33S", "quadrupole_coupling_size_MHz": 5.49, "highest_NQR_line_MHz": 2.89}, "S3": {"Vzz_1e21_V_per_m2": -3.16, "asymmetry": 0.98, "isotope": "33S", "quadrupole_coupling_size_MHz": 5.3, "highest_NQR_line_MHz": 3.05}, "S4": {"Vzz_1e21_V_per_m2": -1.65, "asymmetry": 0.54, "isotope": "33S", "quadrupole_coupling_size_MHz": 2.76, "highest_NQR_line_MHz": 1.45}, "S5": {"Vzz_1e21_V_per_m2": 10.6, "asymmetry": 0.08, "isotope": "33S", "quadrupole_coupling_size_MHz": 17.7, "highest_NQR_line_MHz": 8.87}}}, "ground_state": {"method": "r²SCAN", "program": "dft", "energy_above_hull_meV_per_atom": 58, "magnetic_order": "antiferromagnetic"}, "notes_on_the_results": {"notes": ["By Löwdin's projections, In's p orbital along the axis of Vzz holds 0.50 electrons, and the two across it 0.55 each on average. These counts move charge from anions to cations, so they compare only between sites with like neighbours, and to about 0.03 electron. In our tests an imbalance of under 0.2 electron followed the gradient poorly.", "Where the asymmetry is near 1, Vzz's sign and axis say little.", "The remaining notes are on the crystal's structure and ground state.", "Without a U, the gap in r²SCAN of a compound with moments on an open d shell can be several times too narrow."]}, "run_times": {"this_property": ["r²SCAN single point with electric field gradients (18 atoms, 120 k-points, spin-polarised): 61 s on 16 vCPUs (AMD EPYC).", "r²SCAN single point (18 atoms, 120 k-points, spin-polarised): 71 s on 16 vCPUs (AMD EPYC).", "Together these used 35 vCPU-minutes."]}}